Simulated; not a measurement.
{"molecule": "TiF", "what": "The cross section and rate for the ionisation of titanium monofluoride by electrons, with its polarisability, in the gas", "formula": "FTi", "about": "Each species is calculated as one molecule in vacuum, in its lowest form found. Molecules are chosen to fill series, and some have never been made.", "series": ["The ions of MF, in the gas", "The ions of TiX, in the gas", "The ions of TiHₙF, in the gas", "The ions of TiFₙ, in the gas", "The ions of TiFClₙ, in the gas", "The ions of TiF(NMe2)ₙ, in the gas", "The ions of TiF(OH)ₙ, in the gas"], "method": {"structure": "The lowest form found of the neutral, a quartet, from starts that the learned potential OrbMol-v2 proposed. It was relaxed in ωB97X-D3(BJ), in PySCF.", "cross_section": "The binary-encounter-Bethe (BEB) model of Kim and Rudd (Phys. Rev. A 50, 3954), a formula with no fitted constant, on the binding and kinetic energies of Hartree–Fock orbitals from PySCF 2.15.1. Those are in def2-TZVP. The level with the largest share (95%) of the orbital that ωB97X-D3(BJ)'s ion lacks is moved to ωB97M-V's vertical ionisation energy, as is any that lies above that, and the others keep Hartree–Fock's energies, which are often too deep. The rates depend strongly on those levels, so they're rougher than the peak. It's the total over all the ions that a collision gives, but leaves out excitation followed by autoionisation. Orbitals of like energies are listed together. Atoms beyond Ne have that basis uncontracted, and SBKJC core potentials, after Huo and Kim (Chem. Phys. Lett. 319, 576). Ionisation from those cores is left out.", "on_G₀W₀'s_levels": "The same sum, on ωB97X-D3(BJ)'s orbitals in that basis, with their binding energies from PySCF's G₀W₀ (density-fitted, by analytic continuation), and with no level moved. Each estimates a band of the photoelectron spectrum, without spin–orbit coupling, though beyond about 20 eV a real band often breaks up into satellites. Levels that DFT puts deeper than 40 eV only keep DFT's energies, and are marked so. A level's make-up is Löwdin's, in the free atoms' orbitals. Each spin has levels of its own, which only roughly stand for the ion's multiplets.", "dipole_and_polarisability": "ωB97M-V without its VV10 term, in PySCF, with all electrons in x2c-TZVPPall and diffuse functions. The polarisability is the electronic part alone, from the dipole in small static fields."}, "checks_against_measurements": ["On 1 measured peak cross section of a transition metal's compound, BEB on Hartree–Fock's levels is off by 0.30 Å² (2.0%), but that is too few to judge. BEB on G₀W₀'s levels is off by 9.7%.", "The rates, and the cross sections away from the peak, aren't checked.", "On 23 measured first photoelectron bands of transition metals' compounds (mostly closed shells), G₀W₀ is off by a mean of 0.25 eV (2.6%) and at most 0.7 eV, which passes the limit of 5% that was set beforehand. Their deeper levels aren't checked.", "On 16 measured polarisabilities (of hydrides, halides, three metallocenes and OsO4), ωB97M-V is off by a mean of 0.31 Å³ (3.6%), which passes the limit of 6% that was set beforehand, as do its trends. It had no case like this one, so this counts as unchecked."], "vertical_ionisation_energy_eV": {"ωB97M-V": 6.87, "PBE0-D3(BJ)": 7.07, "r²SCAN-D4": 7.19, "B2GP-PLYP-D3(BJ)": 6.93, "CCSD(T)": 6.96}, "Hartree–Fock_orbitals_[binding_eV,kinetic_eV,electrons]": [[6.7, 10.2, 1, "moved to the ionisation energy"], [10.7, 102.0, 2], [15.4, 79.4, 4], [15.9, 84.5, 2], [39.5, 106.7, 2], [45.7, 64.9, 2], [47.2, 64.7, 1], [50.7, 64.8, 3], [76.4, 36.6, 1], [80.2, 36.7, 1], [712.7, 1013.4, 2]], "BEB_cross_section_Å²": {"8 eV": 0.343, "10 eV": 0.907, "12 eV": 1.41, "15 eV": 2.01, "20 eV": 2.97, "30 eV": 4.1, "50 eV": 4.84, "70 eV": 5.04, "100 eV": 4.96, "200 eV": 4.15, "500 eV": 2.61, "1000 eV": 1.63}, "its_peak": {"eV": 75, "Å²": 5.04}, "BEB_rate_coefficient_for_Maxwellian_electrons_m³_per_s": {"kT = 2 eV": {"value": 9.2e-16, "with_the_methods'_highest_and_lowest_ionisation_energies": [7.3e-16, 9.2e-16]}, "kT = 3 eV": {"value": 3.9e-15, "with_the_methods'_highest_and_lowest_ionisation_energies": [3.3e-15, 3.9e-15]}, "kT = 5 eV": {"value": 1.5e-14, "with_the_methods'_highest_and_lowest_ionisation_energies": [1.3e-14, 1.5e-14]}, "kT = 10 eV": {"value": 5e-14, "with_the_methods'_highest_and_lowest_ionisation_energies": [4.6e-14, 5e-14]}}, "on_G₀W₀'s_levels": {"G₀W₀_levels_[binding_eV,kinetic_eV,electrons,make-up]": [[7.0, 17.0, 1, "84% Ti 4s"], [7.8, 99.3, 2, "91% Ti 3d"], [13.6, 80.7, 4, "92% F 2p"], [14.1, 86.6, 2, "90% F 2p"], [34.2, 108.7, 2, "90% F 2s"], [41.0, 64.5, 2, "100% Ti 3p", "DFT's"], [42.2, 63.8, 1, "95% Ti 3p", "DFT's"], [43.6, 64.5, 3, "99% Ti 3p", "DFT's"], [66.6, 36.4, 1, "99% Ti 3s", "DFT's"], [68.6, 36.6, 1, "100% Ti 3s", "DFT's"], [671.7, 1012.9, 2, "100% F 1s", "DFT's"]], "BEB_cross_section_Å²": {"8 eV": 0.243, "10 eV": 0.891, "12 eV": 1.45, "15 eV": 2.2, "20 eV": 3.38, "30 eV": 4.72, "50 eV": 5.72, "70 eV": 6.01, "100 eV": 5.95, "200 eV": 4.98, "500 eV": 3.11, "1000 eV": 1.94}, "its_peak": {"eV": 79, "Å²": 6.03}, "BEB_rate_coefficient_for_Maxwellian_electrons_m³_per_s": {"kT = 2 eV": 8.8e-16, "kT = 3 eV": 4e-15, "kT = 5 eV": 1.6e-14, "kT = 10 eV": 5.6e-14}, "agreement": "Its first level, at 7.01 eV, is 2% above ωB97M-V's vertical ionisation energy. Its peak is 20% above that on Hartree–Fock's levels, and its rate at kT = 3 eV is 2% above theirs."}, "in_ωB97M-V": {"dipole_moment_D": 2.94, "mean_polarisability_Å³": 13.3}, "atoms_in_ωB97X-D3(BJ)_Å": "Ti 0.000 0.000 0.000; F -1.501 0.482 0.898", "run_times": ["ωB97X-D3(BJ) relaxations of a neutral species, with its vibrations, and its single points in four functionals and with spin–orbit coupling, and its ions at that structure, its Hartree–Fock orbitals and its dipole in small fields, in PySCF (2 atoms): 179 s on 4 vCPUs (AMD EPYC).", "ωB97X-D3(BJ) single points of a neutral and its cation, with the neutral's Hartree–Fock orbitals and G0W0 levels, in PySCF (2 atoms): 21 s on 4 vCPUs (AMD EPYC)."]}